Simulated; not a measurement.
{"title": "On bare rutile TiO₂(110), one Ti atom takes 3 tfac", "sort": "removal by an acid", "process": "A model of a step in thermal atomic layer etching. Materials and reagents are varied systematically, so this pair needn't be a known or workable etch.", "surface": "bare rutile TiO₂(110). The reacting atom is one of the top Ti atoms, chosen for its low coordination. It starts with 5 O as neighbours.", "notation": "Each energy is that of its equation's right side less the left, so it's negative where energy is released. What isn't in square brackets is a gas. tfac is trifluoroacetylacetonate.", "series": [{"series": "On oxides, a metal atom takes 3 tfac", "what_changes": "the surface", "here": "bare rutile TiO₂(110)"}, {"series": "On the (110) face of a rutile dioxide, a metal atom takes 3 tfac", "what_changes": "the compound", "here": "TiO₂"}, {"series": "On bare rutile TiO₂(110), one Ti atom takes 3 of an anionic ligand", "what_changes": "the ligand", "here": "tfac"}, {"series": "On bare rutile TiO₂(110), one Ti atom takes one tfac after another", "what_changes": "their number", "here": 3}], "method": {"slab": "The slab was cut from the bulk crystal, with 3 trilayers, of which the lowest is held. Its back has split water, which stands in for the crystal below. For this record DFT relaxed all but the 54 held atoms of the slab's 126 (Ti₃₆H₁₂O₇₈), in a periodic cell of 10.97 by 10.97 Å at 72° (1.15 nm²) that is 30 Å high.", "dft": "Plane-wave PAW DFT in our DFT code, with a cutoff of 570 eV (around which the plane waves fade out), the Γ point alone, Gaussian smearing of 0.02 eV and a dipole correction. Each gas is one molecule in a box, at the same cutoff. Structures were converged on r²SCAN+rVV10's own forces, to 0.03 eV/Å unless a doubt says otherwise, by our optimiser, in which a learned potential only chooses the next point. Each energy is then a single point with a search for lower electronic states, magnetic ones included. The values in HSE06-D3(BJ), rev-vdW-DF2, RPBE and ωB97M-V are such single points on r²SCAN+rVV10's structures, and not those methods' own minima or saddles. RPBE has no dispersion term, so can put a state that dispersion binds, as it does a large adsorbed molecule, far too high.", "search": "Each changed surface was searched with the potential PET-MAD-S 1.6, learned from r²SCAN without spin, with D3(BJ) added, in 528 relaxations from random starts, short hot dynamics, ligands placed anew, hops of anions and hops of protons. Only forms in which every ligand is whole and bonded to the reacting atom, and no other metal atom has moved by over 1.6 Å, were counted. Those counts include a deeper search, from new starts and with more moves of anions, for the surface with 2 tfac on its Ti atom and 2 H on its O atoms and the surface with 3 tfac on its Ti atom and 3 H on its O atoms. For the surface with 3 tfac on its Ti atom and 3 H on its O atoms, DFT also relaxed a form that was found from another start. More starts were then made from these states' forms and their relatives' (with other ligands, or more or fewer, on this slab or a like one), and most were first relaxed and ranked with a second learned potential. Such a start led DFT to the given form of [the surface with 2 tfac on its Ti atom and 2 H on its O atoms] and [the surface with 3 tfac on its Ti atom and 3 H on its O atoms]. This record's counts and times leave out that ranking, and the starts that weren't kept. Molecules' shapes and spins were searched with the learned potential OrbMol-v2. DFT relaxed the lowest one or few of each, and its own lowest is given. A lower form may exist."}, "known_errors": ["This sort missed our check against whether acetylacetone etches oxide powders continuously, a little or not at all, which tests only an order. Over 9 cases, the energy of an atom's whole removal from one flat face in r²SCAN+rVV10 put 7 of 20 like pairs (35%) in the measured order, where the mark was 75% and chance gives 50%. So these energies alone don't tell which oxides an acid etches. No other acid was tested. Split afterwards, 4 of 6 pairs of one valence were right, but only 3 of the other 14. The likely reason is that these energies lack the entropy of the gas that is used up, and so favour a metal that takes more ligands.", "A search with twice the effort and another seed led DFT to a form of one of the changed surfaces over 0.1 eV lower in 11 of 46 repeated cases (by up to 1.33 eV). Those repeats were made without any deeper search. On halides, slabs with 1.5 to 2.1 times the atoms changed 12 cases' energies by 0.076 eV on average (2.1% of their mean size), and by at most 0.22. VASP, on the same structures and where it found the same total moments, changed 26 cases' energies by 0.035 eV on average (1.3% of their mean size), and by at most 0.18. A finer k-mesh changed 24 cases' energies by 0.007 eV on average (0.2% of their mean size), and by at most 0.08.", "With two or more ligands on the atom, one search alone can miss a far lower form. ", "Molecules and crystals passed our check of the changes between like cases, against measured or tabulated enthalpies, which include the vibrations that these energies lack. r²SCAN+rVV10's mean errors, with their shares of the enthalpies' mean size, were 0.17 eV (5%) for 19 sublimations of halides, 0.10 eV (9%) for 13 gaseous dimers and adducts, 0.31 eV (33%) for 9 gas reactions that each exchange two to four F for Cl (half of it from InF₃ alone) and 0.33 eV (35%) for 4 reactions that form gaseous acetylacetonates. In the first two groups its values mostly lie above the enthalpies. On r²SCAN+rVV10's structures the four shares were 4, 8, 50 and 52% in HSE06-D3(BJ); 11, 10, 39 and 46% in rev-vdW-DF2; 43, 42, 41 and 53% in RPBE; 4, 5, 35 and 24% in ωB97M-V.", "Energies are electronic ones, extrapolated to no smearing, with no zero-point, thermal or entropy terms and no spin–orbit coupling. They hold for this slab and coverage, and the slab's size wasn't varied for this case.", "These are differences between minima. No barrier was calculated, nor any decomposition of the ligands, and each gas is the one written molecule, though some would condense or form larger ones."], "doubts": ["Some of these results are doubtful; see the notes after them."], "values": [{"quantity": "energy to take up the last ligand from its acid", "definition": "[the surface with 2 tfac on its Ti atom and 2 H on its O atoms] + Htfac → [the surface with 3 tfac on its Ti atom and 3 H on its O atoms]", "eV": {"r²SCAN+rVV10": -0.99, "HSE06-D3(BJ)": -0.89, "rev-vdW-DF2": -0.8, "RPBE": 0.2, "ωB97M-V": -1.11}, "agreement": "The 4 methods with dispersion agree on the sign, and span 0.31 eV, or 31% of r²SCAN+rVV10's value. RPBE, without dispersion, has the opposite sign to r²SCAN+rVV10."}], "notes": ["In the search for the surface with 2 tfac on its Ti atom and 2 H on its O atoms, the learned potential met a form 0.92 eV below the given one, in which a ligand was no longer bonded to the reacting atom, and which DFT didn't calculate. That form was passed over, so the state may be metastable.", "With 2 tfac, the Ti atom has moved 5.3 Å from its site, and is already partly removed.", "In the search for the surface with 3 tfac on its Ti atom and 3 H on its O atoms, the learned potential met a form 0.66 eV below the given one, in which a ligand was no longer bonded to the reacting atom, and which DFT didn't calculate. That form was passed over, so the state may be metastable.", "With 3 tfac, the Ti atom has moved 6.2 Å from its site, and is already partly removed."], "states": {"about": "All of these are r²SCAN+rVV10's, unless a key names another method. An atom's number is its place in the cell, and a bonded neighbour is any atom within about 1.3 times the sum of the covalent radii. A slab's gap and edges are those of the whole thin slab at its k-points, surface states and underside included, so they aren't the material's own. The dipole is the whole cell's, and is positive where its positive end is on top. Numbers differ from state to state. Positions are those of the reacting atom, its ligands and their bonded neighbours, or of the atoms around a vacancy, with the vacuum along +z.", "each": [{"state": "the starting surface", "formula": "Ti₃₆H₁₂O₇₈", "bonded_neighbours_Å": {"Ti98": "O86 1.79, O110 1.94, O109 1.94, O119 1.94, O118 1.94"}, "bonds_that_tie_it_to_the_surface_Å": {"Ti98": [1.79, 1.94, 1.94, 1.94, 1.94]}, "bader_charges_e": {"Ti98": 2.33}, "gap_eV": {"r²SCAN+rVV10": 2.27, "HSE06-D3(BJ)": 3.43}, "band_edges_from_the_vacuum_eV": {"r²SCAN+rVV10": {"highest_filled": -7.53, "lowest_empty": -5.26}, "HSE06-D3(BJ)": {"highest_filled": -8.27, "lowest_empty": -4.84}}, "dipole_e_Å": -0.52, "positions_Å": "O86 2.40 1.74 12.84; Ti98 2.40 1.73 14.64; O109 0.49 1.84 14.97; O110 2.87 3.58 14.97; O118 1.93 -0.13 14.95; O119 4.31 1.62 14.95"}, {"state": "the surface with 2 tfac on its Ti atom and 2 H on its O atoms", "formula": "Ti₃₆C₁₀H₂₂O₈₂F₆", "other_starts_relaxed_by_dft_lie_higher_by_eV": [0.09, 0.11, 0.19, 0.22], "bonded_neighbours_Å": {"Ti98": "O121 1.79, O126 1.83, O143 1.94, O120 2.00, O138 2.15, O152 2.19", "H127": "O110 0.98", "H128": "O118 0.98"}, "bonds_that_tie_it_to_the_surface_Å": {"Ti98": [1.79, 1.83, 2.0]}, "ligands'_bonds_to_metal_atoms_Å": ["tfac: O129–Ti101 2.04, O138–Ti98 2.15, O138–Ti100 2.32", "tfac: O143–Ti98 1.94, O152–Ti98 2.19, O152–Ti99 2.32"], "rise_from_its_starting_place_Å": 2.14, "bader_charges_e": {"Ti98": 2.29, "O129": -1.22, "O138": -1.28, "O143": -1.21, "O152": -1.26, "sum over the ligands": -1.31}, "gap_eV": {"r²SCAN+rVV10": 2.23, "HSE06-D3(BJ)": 3.37}, "dipole_e_Å": 0.0}, {"state": "the surface with 3 tfac on its Ti atom and 3 H on its O atoms", "formula": "Ti₃₆C₁₅H₂₇O₈₄F₉", "other_starts_relaxed_by_dft_lie_higher_by_eV": [0.14, 0.36, 0.36, 0.43, 0.53], "bonded_neighbours_Å": {"Ti98": "O121 1.76, O144 1.97, O153 1.98, O139 2.00, O167 2.01, O158 2.15", "H127": "O110 0.97", "H128": "O118 0.97", "H129": "O126 0.97"}, "bonds_that_tie_it_to_the_surface_Å": {"Ti98": [1.76]}, "ligands'_bonds_to_metal_atoms_Å": ["tfac: O130–Ti101 2.07, O139–Ti98 2.00, O139–Ti100 2.45", "tfac: O144–Ti98 1.97, O153–Ti98 1.98", "tfac: O158–Ti98 2.15, O167–Ti98 2.01"], "rise_from_its_starting_place_Å": 3.13, "bader_charges_e": {"Ti98": 2.35, "O130": -1.21, "O139": -1.25, "O144": -1.17, "O153": -1.19, "O158": -1.21, "O167": -1.23, "sum over the ligands": -1.85}, "gap_eV": {"r²SCAN+rVV10": 2.24, "HSE06-D3(BJ)": 3.4}, "band_edges_from_the_vacuum_eV": {"r²SCAN+rVV10": {"highest_filled": -6.61, "lowest_empty": -4.37}, "HSE06-D3(BJ)": {"highest_filled": -7.31, "lowest_empty": -3.92}}, "dipole_e_Å": 0.07, "positions_Å": "Ti98 -2.71 3.37 17.77; Ti100 -3.85 5.20 14.68; Ti101 -1.40 6.88 14.77; O110 2.93 3.68 15.07; O118 1.91 -0.23 14.93; O121 -2.08 2.81 16.22; O126 -4.17 0.77 16.09; H127 2.42 2.86 15.00; H128 2.41 0.56 14.64; H129 -4.53 1.40 16.74; O130 -1.37 6.93 16.85; C131 -1.98 7.40 17.82; C132 -1.17 8.41 18.68; F133 -0.08 8.83 18.04; F134 -1.91 9.49 19.01; F135 -0.78 7.82 19.83; C136 -3.28 7.11 18.26; C137 -4.03 6.03 17.86; C138 -5.44 5.85 18.31; O139 -3.53 5.07 17.10; H140 -3.72 7.78 18.99; H141 -5.85 6.78 18.68; H142 -6.05 5.49 17.48; H143 -5.48 5.10 19.10; O144 -1.08 4.26 18.41; C145 0.05 3.70 18.54; C146 1.19 4.66 18.90; F147 0.99 5.89 18.46; F148 1.27 4.72 20.25; F149 2.38 4.22 18.46; C150 0.29 2.34 18.53; C151 -0.75 1.41 18.59; C152 -0.48 -0.06 18.62; O153 -1.98 1.76 18.65; H154 1.31 1.99 18.57; H155 -0.96 -0.51 19.49; H156 0.59 -0.28 18.62; H157 -0.95 -0.51 17.75; O158 -3.24 3.97 19.77; C159 -4.12 3.52 20.54; C160 -4.00 4.04 21.98; F161 -4.25 5.36 22.00; F162 -2.77 3.84 22.45; F163 -4.87 3.45 22.81; C164 -5.19 2.70 20.19; C165 -5.40 2.32 18.87; C166 -6.66 1.65 18.44; O167 -4.55 2.59 17.94; H168 -5.91 2.42 20.95; H169 -7.28 1.40 19.29; H170 -7.20 2.32 17.77; H171 -6.44 0.75 17.86"}, {"state": "Htfac", "formula": "C₅H₅O₂F₃", "bonded_neighbours_Å": {"H1": "O11 1.02"}, "bader_charges_e": {"H1": 0.65, "O11": -1.19}}]}, "notes_on_the_results": {"doubts": ["Binding on this face swings with the number of layers. On the bare slab, split water is bound about 0.1 eV (8%) more strongly than the mean for six and seven layers, and NH₃ within 2% of it. The slab's highest filled level lies in its lower half, about 0.3 eV inside the upper half's gap.", "In the surface with 2 tfac on its Ti atom and 2 H on its O atoms the ligands come within 3.0 Å of their periodic images, so its energy is that of a crowded layer.", "In the surface with 3 tfac on its Ti atom and 3 H on its O atoms the ligands come within 2.4 Å of their periodic images, so its energy is that of a crowded layer."]}, "run_times": ["r²SCAN+rVV10 relaxation in our DFT code, with the learned potential PET-MAD choosing the steps, 12 runs (126 to 171 atoms): 57 to 878 s each on 16 vCPUs (AMD EPYC, AMD EPYC 9755, Intel Xeon).", "r²SCAN+rVV10 single point in our DFT code, with a search for lower electronic states, 12 runs (126 to 171 atoms): 87 to 497 s each on 16 vCPUs (AMD EPYC, AMD EPYC 9755, Intel Xeon, Intel Xeon Platinum 8488C).", "search for low forms with the learned potential PET-MAD and D3(BJ), 7 runs (129 to 171 atoms): 1,236 to 7,179 s each on 16 vCPUs (AMD EPYC, Intel Xeon).", "search for low forms with the learned potential PET-MAD and D3(BJ) (126 atoms): 2,694 s on 32 vCPUs (AMD EPYC).", "rev-vdW-DF2 single point in our DFT code, with a search for lower electronic states, 3 runs (126 to 171 atoms): 41 to 116 s each on 16 vCPUs (AMD EPYC, AMD EPYC 9755).", "RPBE single point in our DFT code, with a search for lower electronic states, 3 runs (126 to 171 atoms): 26 to 96 s each on 16 vCPUs (AMD EPYC, AMD EPYC 9755).", "HSE06-D3(BJ) single point in our DFT code, with a search for lower electronic states (126 atoms): 19 s on one H200.", "ωB97M-V single point in our DFT code, with a search for lower electronic states, 3 runs (126 to 171 atoms): 35 to 45 s each on one H100.", "HSE06-D3(BJ) single point in our DFT code, with a search for lower electronic states, 2 runs (156 to 171 atoms): 24 to 27 s each on one H100.", "search for a molecule's low forms with the learned potential OrbMol-v2 (15 atoms): 101 s on 8 vCPUs (AMD EPYC).", "r²SCAN+rVV10 relaxation of a molecule in our DFT code, with the learned potential OrbMol-v2 choosing the steps (15 atoms): 47 s on 16 vCPUs (AMD EPYC).", "r²SCAN+rVV10 single point of a molecule in our DFT code, with a search for lower electronic states (15 atoms): 43 s on 16 vCPUs (AMD EPYC).", "rev-vdW-DF2 single point of a molecule in our DFT code, with a search for lower electronic states (15 atoms): 20 s on 16 vCPUs (AMD EPYC).", "RPBE single point of a molecule in our DFT code, with a search for lower electronic states (15 atoms): 10 s on 16 vCPUs (AMD EPYC).", "HSE06-D3(BJ) single point of a molecule in our DFT code, with a search for lower electronic states (15 atoms): 19 s on one H200.", "ωB97M-V single point of a molecule in our DFT code, with a search for lower electronic states (15 atoms): 22 s on one H200."]}